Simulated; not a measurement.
{"formula": "Sr2Ir3CuAs4", "space_group": "P-4m2", "property": "orbital make-up of the electronic states", "method": {"name": "r²SCAN, with Löwdin's projections of the states", "program": "our DFT code", "known_error": "In our tests on 61 crystals, our DFT code and VASP agreed within 0.05 eV on a centre and 1 point on a share nine times in ten, but another choice of orbitals often changes a share by 10 to 60% of itself, and typically moves a centre by 0.1 eV, or by 0.3 for an early metal's d and 0.7 for a metal's p."}, "notes": ["Our DFT code projects the states on free atoms' orbitals, made orthogonal by Löwdin's method, and our own script averages over energy, so counts and shares are approximate.", "A shell's centre is the mean energy of the middle 80% of its filled states, over all its element's atoms, and its marks are the means around their 10% and 90% points. Its count includes its share of the bonds, so a formally empty shell has one too.", "Energies are from the Fermi level, and states are counted down to −12 eV, or −17 for As 4s and As 4p. A shell may have gaps between its marks, so its centre is a mean and needn't be a level. Weight in a distant band can pull a mark far out, and the centre too.", "Densities of states are of both spins, and are converged to about 5%, except beside narrow peaks and in dips. Those at the Fermi level are averaged over about 0.1 eV, so beside a steep edge they take in its tail.", "The rest of the states lies in shells that aren't named, such as most elements' outer s, or in no orbital, as between the atoms. Most metals' empty p shells aren't projected on, so their neighbours' counts and shares take in part of that weight.", "The empty d shell of Sr is projected on for the shares, and not for the counts.", "The d shell of Sr is wide enough to take in part of the neighbours' states, so its weight at the Fermi level can be too high.", "These states are calculated without spin–orbit coupling, which would split Ir 5d."], "structure": {"cell": {"a": 4.4, "c": 9.789}, "sites": [["Sr", "2g", 0, 0.5, 0.2526], ["Ir", "1a", 0, 0, 0], ["Ir", "2g", 0, 0.5, 0.6139], ["Cu", "1b", 0.5, 0.5, 0], ["As", "1c", 0.5, 0.5, 0.5], ["As", "1d", 0, 0, 0.5], ["As", "2g", 0, 0.5, 0.8694]], "relaxed_in": "r²SCAN", "starting_structure": "a calculated one from the Alexandria database"}, "values": {"filled_shells": {"Ir 5d": {"electrons_per_atom": 8.2, "centre_eV": -2.89, "lower_mark_eV": -5.4, "upper_mark_eV": -0.9}, "Cu 3d": {"electrons_per_atom": 9.7, "centre_eV": -3.14, "lower_mark_eV": -4.3, "upper_mark_eV": -2.2}, "As 4s": {"electrons_per_atom": 1.7, "centre_eV": -11.9, "lower_mark_eV": -13.0, "upper_mark_eV": -6.6}, "As 4p": {"electrons_per_atom": 3.8, "centre_eV": -4.26, "lower_mark_eV": -6.4, "upper_mark_eV": -0.8}}, "states_at_the_fermi_level_per_eV_per_atom": 0.53, "mean_states_per_eV_per_atom_in_ranges_from_the_fermi_level": {"−1.5 to 0 eV": 0.63, "−0.3 to 0 eV": 0.56, "0 to 0.3 eV": 0.46, "0 to 1.5 eV": 0.34}, "shares_at_the_fermi_level_percent": {"Ir 5d": 44, "As 4p": 30, "Sr 4d": 12, "Cu 3d": 4, "As 4s": 3, "the rest": 7}, "states_at_the_fermi_level_per_eV_per_atom_of_its_element": {"Sr 4d": 0.32, "Ir 5d": 0.77, "Cu 3d": 0.22, "As 4s": 0.04, "As 4p": 0.39}}, "ground_state": {"method": "r²SCAN", "program": "our DFT code", "energy_above_hull_meV_per_atom": 106, "magnetic_order": "none"}, "notes_on_the_results": {"notes": ["Within 1.5 eV of the Fermi level the density of states, per eV and atom and averaged over about 0.1 eV, is highest (0.73) at −1.30 eV. Within 1.5 eV of the Fermi level it is lowest (0.19) at +1.25 eV."]}, "run_times": {"this_property": ["Our DFT code, r²SCAN single point with density of states, 2 runs (10 atoms, 256 k-points, 1,575-point k-mesh for the density of states): 34 to 35 s each on 16 vCPUs (AMD EPYC).", "Of these, the runs added for the analysis of the shells (methods run: r²SCAN) used 9.1 vCPU-minutes.", "Of these, the runs added for the analysis of the Fermi level (methods run: r²SCAN) used 9.3 vCPU-minutes.", "A calculation may also rest on runs that weren't added for it."]}}